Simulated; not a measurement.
{"formula": "LiC5H3O2N4·2H2O", "space_group": "P1", "property": "Raman spectrum", "method": {"name": "harmonic modes at Γ, from force constants by displacements in r²SCAN+rVV10, and Born charges and Raman tensors by perturbation theory in r²SCAN, with Placzek's formula for a powder's areas at 532 nm and 300 K, off resonance", "program": "The DFT code, with our own scripts for the modes, their symmetries and their areas", "known_error": "In our tests on 40 insulators, half of 110 measured Raman lines were met within 1.4%, and nine in ten within 7%; the line of largest area was the one that is measured strongest in 8 of 10 crystals (whose spectra we took from memory), and no efficiency was set against a measured one."}, "notes": ["Strongest means of largest area. Widths aren't calculated, and a narrow line may stand taller.", "Only a few kinds of bond are examined in naming a mode's motion, so it may also stretch others.", "Stability away from Γ wasn't calculated.", "The remaining notes are on the crystal's structure and ground state.", "The gap in r²SCAN+rVV10 is typically 20 to 30% too narrow, by our tests."], "caution": "Some of these results are doubtful; see the notes after them.", "structure": {"cell": {"a": 4.434, "b": 5.44, "c": 8.351, "alpha": 105.48, "beta": 103.2, "gamma": 94.7}, "sites": [["Li", "1a", -0.0038, 0.0018, 0.0005], ["C", "1a", 0.1162, 0.6483, 0.5011], ["C", "1a", 0.2314, 0.6192, 0.7643], ["C", "1a", 0.7942, 0.9838, 0.5326], ["C", "1a", 0.93, 0.7681, 0.264], ["C", "1a", 0.9769, 0.822, 0.6062], ["O", "1a", 0.3772, 0.2153, 0.166], ["O", "1a", 0.6456, 0.1468, 0.6044], ["O", "1a", 0.7402, 0.2554, 0.9455], ["O", "1a", 0.8858, 0.7556, 0.1067], ["N", "1a", 0.0528, 0.8007, 0.7713], ["N", "1a", 0.1019, 0.6138, 0.3342], ["N", "1a", 0.2767, 0.5209, 0.6047], ["N", "1a", 0.7877, 0.9469, 0.3617], ["H", "1a", 0.3025, 0.3752, 0.2219], ["H", "1a", 0.3364, 0.5517, 0.8715], ["H", "1a", 0.4111, 0.3791, 0.5733], ["H", "1a", 0.4986, 0.2528, 0.0886], ["H", "1a", 0.6471, 0.0503, 0.2973], ["H", "1a", 0.6917, 0.2129, 0.8187], ["H", "1a", 0.8249, 0.4414, 0.993]], "relaxed_in": "r²SCAN+rVV10", "starting_structure": "a measured one from the Crystallography Open Database"}, "values": {"lines_allowed_by_symmetry": 60, "strongest_line_cm-1": 124, "strongest_line_percent_of_area": 15, "strongest_line_efficiency_1e-9_per_cm_per_sr": 140, "total_efficiency_1e-9_per_cm_per_sr": 940, "lines": [{"frequency_cm-1": 77, "symmetry": "A", "area_percent_of_strongest": 77, "kinetic_energy_and_motion": "O 51%, C 22%, N 19%; turns C₅H₃O₂N₄ groups"}, {"frequency_cm-1": 97, "symmetry": "A", "area_percent_of_strongest": 12, "kinetic_energy_and_motion": "O 48%, N 25%, C 19%; turns C₅H₃O₂N₄ groups"}, {"frequency_cm-1": 124, "symmetry": "A", "area_percent_of_strongest": 100, "kinetic_energy_and_motion": "O 40%, N 29%, C 25%; turns C₅H₃O₂N₄ groups"}, {"frequency_cm-1": 146, "symmetry": "A", "area_percent_of_strongest": 26, "kinetic_energy_and_motion": "N 41%, O 32%, C 22%"}, {"frequency_cm-1": 171, "symmetry": "A", "area_percent_of_strongest": 6, "kinetic_energy_and_motion": "O 67%; shifts H₂O groups"}, {"frequency_cm-1": 181, "symmetry": "A", "area_percent_of_strongest": 3, "kinetic_energy_and_motion": "O 58%, N 18%"}, {"frequency_cm-1": 205, "symmetry": "A", "area_percent_of_strongest": 4, "kinetic_energy_and_motion": "O 53%, N 27%; bends C₅H₃O₂N₄ groups"}, {"frequency_cm-1": 213, "symmetry": "A", "area_percent_of_strongest": 2, "kinetic_energy_and_motion": "O 59%, C 17%"}, {"frequency_cm-1": 241, "symmetry": "A", "area_percent_of_strongest": "<1", "kinetic_energy_and_motion": "N 47%, C 26%, O 17%; bends C₅H₃O₂N₄ groups"}, {"frequency_cm-1": 246, "symmetry": "A", "area_percent_of_strongest": 2, "kinetic_energy_and_motion": "O 86%; shifts H₂O groups"}, {"frequency_cm-1": 253, "symmetry": "A", "area_percent_of_strongest": "<1", "kinetic_energy_and_motion": "O 72%; shifts H₂O groups"}, {"frequency_cm-1": 290, "symmetry": "A", "area_percent_of_strongest": 2, "kinetic_energy_and_motion": "O 69%"}, {"frequency_cm-1": 355, "symmetry": "A", "area_percent_of_strongest": 6, "kinetic_energy_and_motion": "O 46%, C 23%, N 23%; bends C₅H₃O₂N₄ groups"}, {"frequency_cm-1": 377, "symmetry": "A", "area_percent_of_strongest": 1, "kinetic_energy_and_motion": "N 59%, C 27%; bends C₅H₃O₂N₄ groups"}, {"frequency_cm-1": 411, "symmetry": "A", "area_percent_of_strongest": 1, "kinetic_energy_and_motion": "Li 53%, O 35%"}, {"frequency_cm-1": 453, "symmetry": "A", "area_percent_of_strongest": "<1", "kinetic_energy_and_motion": "Li 62%, O 28%"}, {"frequency_cm-1": 467, "symmetry": "A", "area_percent_of_strongest": 3, "kinetic_energy_and_motion": "O 47%, Li 37%"}, {"frequency_cm-1": 500, "symmetry": "A", "area_percent_of_strongest": 7, "kinetic_energy_and_motion": "Li 61%, O 17%"}, {"frequency_cm-1": 530, "symmetry": "A", "area_percent_of_strongest": 3, "kinetic_energy_and_motion": "N 37%, C 24%, O 19%; bends C₅H₃O₂N₄ groups"}, {"frequency_cm-1": 587, "symmetry": "A", "area_percent_of_strongest": 12, "kinetic_energy_and_motion": "N 39%, C 28%, O 18%; bends C₅H₃O₂N₄ groups"}, {"frequency_cm-1": 644, "symmetry": "A", "area_percent_of_strongest": "<1", "kinetic_energy_and_motion": "N 45%, C 32%, H 22%; bends C₅H₃O₂N₄ groups"}, {"frequency_cm-1": 672, "symmetry": "A", "area_percent_of_strongest": 12, "kinetic_energy_and_motion": "H 69%; turns H₂O groups"}, {"frequency_cm-1": 679, "symmetry": "A", "area_percent_of_strongest": 32, "kinetic_energy_and_motion": "O 37%, C 25%, N 19%"}, {"frequency_cm-1": 695, "symmetry": "A", "area_percent_of_strongest": 1, "kinetic_energy_and_motion": "C 66%, H 23%; bends C₅H₃O₂N₄ groups"}, {"frequency_cm-1": 716, "symmetry": "A", "area_percent_of_strongest": 3, "kinetic_energy_and_motion": "H 68%, C 18%; turns H₂O groups"}, {"frequency_cm-1": 733, "symmetry": "A", "area_percent_of_strongest": 1, "kinetic_energy_and_motion": "C 37%, N 28%, H 20%; bends C₅H₃O₂N₄ groups"}, {"frequency_cm-1": 765, "symmetry": "A", "area_percent_of_strongest": "<1", "kinetic_energy_and_motion": "C 70%; bends C₅H₃O₂N₄ groups"}, {"frequency_cm-1": 780, "symmetry": "A", "area_percent_of_strongest": 1, "kinetic_energy_and_motion": "C 49%, H 40%; bends C₅H₃O₂N₄ groups"}, {"frequency_cm-1": 784, "symmetry": "A", "area_percent_of_strongest": "<1", "kinetic_energy_and_motion": "H 47%, C 38%"}, {"frequency_cm-1": 833, "symmetry": "A", "area_percent_of_strongest": 2, "kinetic_energy_and_motion": "H 73%, C 24%; bends C₅H₃O₂N₄ groups"}, {"frequency_cm-1": 846, "symmetry": "A", "area_percent_of_strongest": "<1", "kinetic_energy_and_motion": "H 83%; bends C₅H₃O₂N₄ groups"}, {"frequency_cm-1": 859, "symmetry": "A", "area_percent_of_strongest": "<1", "kinetic_energy_and_motion": "N 56%, H 22%; bends C₅H₃O₂N₄ groups"}, {"frequency_cm-1": 875, "symmetry": "A", "area_percent_of_strongest": "<1", "kinetic_energy_and_motion": "H 83%; bends C₅H₃O₂N₄ groups"}, {"frequency_cm-1": 890, "symmetry": "A", "area_percent_of_strongest": 1, "kinetic_energy_and_motion": "H 90%; turns H₂O groups"}, {"frequency_cm-1": 913, "symmetry": "A", "area_percent_of_strongest": "<1", "kinetic_energy_and_motion": "H 90%"}, {"frequency_cm-1": 946, "symmetry": "A", "area_percent_of_strongest": 1, "kinetic_energy_and_motion": "H 89%; turns H₂O groups"}, {"frequency_cm-1": 966, "symmetry": "A", "area_percent_of_strongest": 14, "kinetic_energy_and_motion": "N 64%, C 26%; bends C₅H₃O₂N₄ groups"}, {"frequency_cm-1": 1067, "symmetry": "A", "area_percent_of_strongest": 2, "kinetic_energy_and_motion": "N 63%; stretches C–N"}, {"frequency_cm-1": 1144, "symmetry": "A", "area_percent_of_strongest": 10, "kinetic_energy_and_motion": "H 50%, N 27%, C 22%"}, {"frequency_cm-1": 1172, "symmetry": "A", "area_percent_of_strongest": 7, "kinetic_energy_and_motion": "C 43%, N 37%; stretches C–N"}, {"frequency_cm-1": 1226, "symmetry": "A", "area_percent_of_strongest": 6, "kinetic_energy_and_motion": "C 46%, N 36%, H 17%; stretches C–N"}, {"frequency_cm-1": 1308, "symmetry": "A", "area_percent_of_strongest": 36, "kinetic_energy_and_motion": "C 42%, H 31%, N 24%"}, {"frequency_cm-1": 1333, "symmetry": "A", "area_percent_of_strongest": 8, "kinetic_energy_and_motion": "C 52%, N 38%; stretches C–N"}, {"frequency_cm-1": 1403, "symmetry": "A", "area_percent_of_strongest": 12, "kinetic_energy_and_motion": "C 73%, N 21%; stretches C–N"}, {"frequency_cm-1": 1420, "symmetry": "A", "area_percent_of_strongest": 18, "kinetic_energy_and_motion": "H 45%, C 28%"}, {"frequency_cm-1": 1447, "symmetry": "A", "area_percent_of_strongest": 12, "kinetic_energy_and_motion": "H 41%, C 31%, N 22%"}, {"frequency_cm-1": 1495, "symmetry": "A", "area_percent_of_strongest": 32, "kinetic_energy_and_motion": "C 56%, N 22%; stretches C–N"}, {"frequency_cm-1": 1547, "symmetry": "A", "area_percent_of_strongest": 11, "kinetic_energy_and_motion": "C 70%; stretches C–N"}, {"frequency_cm-1": 1605, "symmetry": "A", "area_percent_of_strongest": "<1", "kinetic_energy_and_motion": "H 67%, C 22%; bends H₂O groups"}, {"frequency_cm-1": 1624, "symmetry": "A", "area_percent_of_strongest": 9, "kinetic_energy_and_motion": "C 49%, H 29%, N 19%; stretches C–N"}, {"frequency_cm-1": 1636, "symmetry": "A", "area_percent_of_strongest": 5, "kinetic_energy_and_motion": "C 50%, H 34%"}, {"frequency_cm-1": 1652, "symmetry": "A", "area_percent_of_strongest": 7, "kinetic_energy_and_motion": "C 68%, H 17%"}, {"frequency_cm-1": 1681, "symmetry": "A", "area_percent_of_strongest": 3, "kinetic_energy_and_motion": "H 86%; bends H₂O groups"}, {"frequency_cm-1": 3156, "symmetry": "A", "area_percent_of_strongest": 40, "kinetic_energy_and_motion": "H 94%; stretches O–H"}, {"frequency_cm-1": 3207, "symmetry": "A", "area_percent_of_strongest": 30, "kinetic_energy_and_motion": "H 92%; stretches N–H"}, {"frequency_cm-1": 3233, "symmetry": "A", "area_percent_of_strongest": 36, "kinetic_energy_and_motion": "H 93%"}, {"frequency_cm-1": 3239, "symmetry": "A", "area_percent_of_strongest": 15, "kinetic_energy_and_motion": "H 91%; stretches C–H"}, {"frequency_cm-1": 3259, "symmetry": "A", "area_percent_of_strongest": 5, "kinetic_energy_and_motion": "H 92%; stretches O–H antisymmetrically"}, {"frequency_cm-1": 3283, "symmetry": "A", "area_percent_of_strongest": 21, "kinetic_energy_and_motion": "H 94%"}, {"frequency_cm-1": 3458, "symmetry": "A", "area_percent_of_strongest": 8, "kinetic_energy_and_motion": "H 94%; stretches O–H"}], "optical_modes_by_where_symmetry_allows_them": {"Raman and infrared": "60A"}, "mean_electronic_permittivity": 2.75}, "ground_state": {"method": "r²SCAN+rVV10", "program": "dft", "energy_above_hull_meV_per_atom": 81, "magnetic_order": "none"}, "notes_on_the_results": {"notes": ["The line at 77 cm⁻¹ is 77% as strong as the strongest, so the calculation's error could make them change places.", "For the three strongest lines, the sites with at least 15% of the kinetic energy are: O2 (37%) and C2 (15%) in the A line at 124 cm⁻¹; O4 (19%) in the A line at 77 cm⁻¹; H1 (72%) and H5 (21%) in the A line at 3156 cm⁻¹. An element's sites are numbered in the structure's order.", "Polar modes are given at their transverse frequencies, with only the Raman area that is scattered within about 15 cm⁻¹ of those. Their longitudinal and oblique waves scatter at other frequencies, up to 3477 cm⁻¹, and are left out of the lines, the total and the shares.", "The remaining notes are on the crystal's structure and ground state.", "Its volume ends 5% smaller than in the measured structure from which it began. The calculation leaves out thermal and zero-point expansion."]}, "run_times": {"this_property": ["r²SCAN+rVV10 finite-difference Γ-point phonons with their ground state (21 atoms, 60 k-points): 5.5 min on 16 vCPUs (Intel Xeon).", "r²SCAN DFPT permittivity and Born charges with their ground state (21 atoms, 60 k-points, further k-points of its own for the field's response): 11 s on 16 vCPUs (AMD EPYC).", "r²SCAN DFPT Raman tensors and χ⁽²⁾ with their ground state (21 atoms, 24 k-points, 60-point k-mesh for the density and further k-points of its own for the field's response): 37 s on 16 vCPUs (AMD EPYC).", "Together these used 1.7 vCPU-hours."]}}